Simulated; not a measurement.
{"fragment": "O2", "formula": "O2", "covered_by": "(Cp)*, 2 in the cell, or 1.2 a nm²", "abbreviations": {"Cp": "cyclopentadienyl, C5H5"}, "face": "Ir(111)", "about": "Part of a network of reactions for the thermal atomic layer deposition of Ir on itself. The slab was cut from the crystal at rev-vdW-DF2's lattice (a = 3.859 Å), and is 11.1 Å thick, with its lowest 67% of atoms held. In rev-vdW-DF2's tests of this slab with Cl, CO and an adatom, a finer k-mesh than the energies' moved an energy of adsorption by up to 0.02 eV (1.0%), a wider cell (where the site was the same) by 0.05 eV (2.3%), and more held layers by 0.06 eV (2.9%), where the percentages are of those energies' mean size.", "method": "Plane-wave PAW DFT in our DFT code. rev-vdW-DF2 made the structures and vibrations, from starts that learned potentials proposed, and r²SCAN+rVV10, optB88-vdW and RPBE are single points on those structures. optB88-vdW is close kin to rev-vdW-DF2, so their agreement shows little. RPBE has no dispersion, so it binds large fragments too weakly, to the slab and to each other. A star marks what is adsorbed. Energies are electronic, with no zero-point energy unless they say so. PET-MAD ran with D3 dispersion. The slab is Ir150, with its lowest 100 atoms held, in a cell of 1.61 nm² by 27.5 Å, with a dipole correction. Its k-mesh is 2×2 shifted for structures and 3×3 shifted for energies, which are extrapolated from a Gaussian smearing of 0.2 eV. Each energy had a search for lower electronic states. rev-vdW-DF2's also tested for a magnet, and the other methods have spin only where it found one. In a bond or a structure the slab's atoms are marked (s) and the layer's (l), and z is from the slab's highest atom under the layer alone. Atoms count as bonded within 1.22 times the sum of their covalent radii plus 0.1 Å, and hollows of different stacking aren't told apart. Wavenumbers are with the slab held still, so by the reduced mass the stretch of a bond to one of its atoms is too low, by up to about half where that atom is much the lighter. The layer is held still too, so the stretch of a heavy atom's bond to one of its light atoms can be several times too low. The layer's copies are spectators, and whatever the equation names is added to them. Every structure has that same count, which stay whole on the slab but are arranged anew, and its energy is taken against the layer alone, as its own search arranged it, which needn't be the lowest way. What is added can squeeze the spectators into the rest of a small cell, which can cost more than on a wide face at this coverage. Only a metal atom that is added, bare or in a complex, may bond to spectators, and not if one of its ligands is their like. Any other bond to one counts as another species, and so as another step. Whether such a layer would form, or last at a process's temperature, isn't tested here.", "the_layer_alone_in_rev-vdW-DF2": {"copies_by_their_bonds": {"C to 1 Ir (×5)": 2}}, "known_errors": ["Against 9 binding energies of H, O and small molecules on Ru, Rh and Ir, derived from measurements, the mean absolute error was 0.33 eV (29% of the mean size) in rev-vdW-DF2, 0.49 (43%) in r²SCAN+rVV10, 0.33 (29%) in optB88-vdW and 0.29 (25%) in RPBE. In rev-vdW-DF2, all of them were too strong. RPBE's error is mostly that of NH₃ and two alkanes, which it binds too weakly or not at all. In rev-vdW-DF2, 7 differences between them of over 0.2 eV (0.61 on average) were 25% off, and 100% had the right sign. So rev-vdW-DF2 missed our pass mark (0.2 eV and 25%, with differences under 50% off and 85% right in sign). Trends between faces are barely tested. No measured case had a halogen, a precursor or a large ligand, or was on Mo or a compound.", "That check is of clean faces. Among spectators only two values were checked, water's binding among O on Ru and CO's barrier to burning among O on Rh (with 0.44 of a layer, against the measured 0.5), and the mean absolute error was 0.18 eV (20% of the mean size) in rev-vdW-DF2, 0.33 (37%) in r²SCAN+rVV10, 0.18 (21%) in optB88-vdW and 0.27 (30%) in RPBE. These are too few for a pass.", "A lower arrangement may exist. A fragment that is no step's reactant has seldom had such a start.", "Of 161 random states and tops on covered faces, a search twice as long from another seed found one lower by over 0.1 eV for 29 (18%), by 1.12 eV at most, and only a higher one for 25. It found one for 1 of the 2 that had none.", "In 14 random cases with no spin in the narrower cells, VASP's r²SCAN+rVV10 gave the saddles' heights over their two ends within 0.008 eV of this program's on average (1.0% of their mean size), and 0.04 eV at worst."], "search": "The learned potential PET-MAD relaxed 56 starts, and then 32 changes to the lowest. The starts brought the free molecule down onto the layer or into a hole in it, or took its poses from the clean face, so a lower form may lie behind a barrier. Some were set aside, as it broke up (1 start); it bonded to a spectator (1 start). Another learned potential relaxed the lowest again. DFT relaxed 4 of the proposed structures.", "reaction": "O2(g) → O2*", "its_energy_eV": {"covered": {"rev-vdW-DF2": -1.61, "r²SCAN+rVV10": -1.58, "optB88-vdW": -1.65, "RPBE": -0.78, "range": "0.87 eV, 62% of their mean size (0.07 eV without RPBE)", "signs": "agree"}, "clean": {"rev-vdW-DF2": -1.59, "r²SCAN+rVV10": -1.55, "optB88-vdW": -1.61, "RPBE": -0.87}}, "rise_from_the_clean_face_eV": {"rev-vdW-DF2": -0.02, "r²SCAN+rVV10": -0.03, "optB88-vdW": -0.05, "RPBE": 0.09, "range": "0.14 eV, of values near zero (0.03 eV without RPBE)", "signs": "differ, but only by RPBE's"}, "in_rev-vdW-DF2": {"bonded": "O to 1 Ir (×2)", "bonded_on_the_clean_face": "O to 1 Ir (×2)", "bonds_to_the_slab_Å": {"O1–Ir(s)": [1.97], "O2–Ir(s)": [2.01]}, "own_bonds_Å": {"O1–O2": 1.42}, "bader_charge_e": -0.77, "bader_charges_e": {"O1": -0.37, "O2": -0.4}, "work_function_eV": {"the_layer_alone": 4.5, "with_it": 4.66}, "wavenumbers_cm-1": "139 190 262 432 563 692", "to_the_nearest_spectators_Å": ["O2–C(l) 2.81", "O2–H(l) 3.35"], "structure_Å": "O1 0.00 0.00 1.77; O2 -0.77 1.20 1.76; Ir(s) 0.41 -0.47 -0.10; Ir(s) -0.95 1.82 -0.14; C(l) -0.20 3.94 2.07; H(l) -3.88 0.18 2.46"}, "notes": ["Some of the clean face's values are from a cell of another width."], "run_times": ["a search for a fragment's layers with the learned potential PET-MAD (230 atoms): 4,885 s on 16 vCPUs (AMD EPYC).", "anneals by molecular dynamics, and relaxations with a learned potential, and not DFT (170 atoms): 148 s on one shared H100.", "relaxations with a learned potential, and not DFT, 2 runs (170 to 172 atoms): 1 to 2 s each on one shared H100.", "rev-vdW-DF2 relaxation of a slab in our DFT code, 8 runs (170 to 172 atoms): 290 to 799 s each on 16 vCPUs (AMD EPYC, Intel Xeon).", "a run of our DFT code that needed more memory, 4 runs (170 to 172 atoms): 244 to 360 s each on 16 vCPUs (AMD EPYC).", "rev-vdW-DF2 single point on a slab in our DFT code, with a search for lower electronic states, 4 runs (170 to 172 atoms): 718 to 1,182 s each on 32 vCPUs (AMD EPYC, Intel Xeon).", "a search for a fragment's poses with the learned potential PET-MAD (152 atoms): 382 s on 16 vCPUs (Intel Xeon).", "a search for a fragment's poses among spectators with the learned potential PET-MAD (172 atoms): 353 s on 16 vCPUs (Intel Xeon).", "r²SCAN+rVV10 single point on a slab in our DFT code, with a search for lower electronic states, 2 runs (170 to 172 atoms): 979 to 3,136 s each on 16 vCPUs (Intel Xeon).", "optB88-vdW single point on a slab in our DFT code, with a search for lower electronic states, 2 runs (170 to 172 atoms): 301 to 434 s each on 16 vCPUs (Intel Xeon).", "RPBE single point on a slab in our DFT code, with a search for lower electronic states, 2 runs (170 to 172 atoms): 190 to 738 s each on 16 vCPUs (AMD EPYC, Intel Xeon).", "rev-vdW-DF2 single point on a slab in our DFT code, with a search for lower electronic states (170 atoms): 138 s on 16 vCPUs (AMD EPYC).", "rev-vdW-DF2 force constants of an adsorbate by finite differences in our DFT code (172 atoms): 598 s on 16 vCPUs (AMD EPYC)."]}